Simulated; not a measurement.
{"formula": "Ca2FeNb2O8", "space_group": "C2/c", "property": "refractive index and optical absorption", "method": {"name": "r²SCAN+U by independent particles, moved to HSE06's gap, without excitons, local fields, phonons or spin–orbit coupling", "program": "dft", "known_error": "We have no test on magnets, and in our tests on 54 other crystals with direct gaps over 1.2 eV, it missed the refractive index measured below the gap by 3% on average."}, "notes": ["In a magnet one shift for all transitions is crude, and those within an ion's own shell, which colour many such crystals, are missing.", "The onsets share the error of HSE06's gap. In our tests on 44 magnetic insulators of 3d metals, HSE06 missed the measured gap, mostly an edge of absorption, by 0.7 eV on average, and was usually too wide.", "Coordinates of k are in the reciprocal axes of the conventional cell.", "The remaining notes are on the crystal's structure and ground state.", "In our tests on oxides, the gap in r²SCAN with a U missed measured ones by 0.5 eV on average, and was about as often too wide as too narrow.", "r²SCAN+U can choose the wrong magnetic order, or give one to a crystal that really has none."], "caution": "The crystal's structure or ground state is in some doubt; see the notes after the results.", "values": {"refractive_index_at_long_wavelengths": 2.13, "electronic_permittivity": 4.53, "refractive_index_at_589_nm": 2.2, "refractive_index_at_589_nm_by_polarisation": {"at 16° from a": 2.17, "along b": 2.2, "at 18° from c": 2.23}, "birefringence_at_long_wavelengths": 0.06, "birefringence_at_589_nm": 0.061, "abbe_number": 20, "onset_of_direct_absorption_at_1_per_μm_eV": 2.93, "onset_above_band_gap_eV": 0.09, "onset_of_direct_absorption_at_10_per_μm_eV": 4.76, "direct_absorption_at_589_nm_per_μm": 0, "efficiency_of_an_ideal_solar_cell_0.5_μm_thick_by_direct_absorption_percent": 4.6}, "structure": {"cell": {"a": 18.822, "b": 6.332, "c": 5.418, "beta": 91.99}, "sites": [["Ca", "8f", 0.2084, 0.1817, 0.2434], ["Fe", "4e", 0, 0.1428, 0.25], ["Nb", "8f", 0.1121, 0.3489, 0.751], ["O", "8f", 0.057, 0.1509, 0.5763], ["O", "8f", 0.0712, 0.377, 0.083], ["O", "8f", 0.1839, 0.4419, 0.504], ["O", "8f", 0.184, 0.1501, 0.8394]], "relaxed_in": "r²SCAN+U (U = 2.5 eV on Fe)", "starting_structure": "a calculated one from the Materials Project"}, "ground_state": {"method": "r²SCAN+U", "program": "dft", "energy_above_hull_meV_per_atom": 89, "magnetic_order": "ferromagnetic", "kind_of_order_is_decided_in_this_method": false}, "notes_on_the_results": {"notes": ["Every transition is moved up by 0.53 eV, which makes the least direct gap 2.90 eV, as in HSE06. The band gap in HSE06 is 2.84 eV, and without phonons nothing is absorbed between the two.", "The transition across r²SCAN+U's least direct gap, at a point near k = (0.14, 0, −0.3), is weak: its Kane energy 2|p|²/m is 0.05 eV, as a mean over polarisations. The first transition at that point whose mean Kane energy is 1 eV or more lies 2.47 eV higher.", "Some polarisation reaches 1 per μm at 2.90 eV, and at 3.17 eV all of them do, a spread of 0.27 eV. The first polarisation lies along b and the last at 29° from c, 90° apart.", "Up to 10 eV, the mean ε₂, smoothed by 0.1 eV, has peaks of 0.34 at 3.2 eV, 5.3 at 5.8 eV and 5.5 at 9.4 eV.", "Sunlight (AM1.5G) offers 2.8 mA/cm² above the band gap of 2.84 eV, of which a film 500 nm thick on a mirror, with no reflection at its front, absorbs 2.0 by direct transitions. With only the radiative loss of a perfect absorber with that gap, a film's efficiency would be 4.6%.", "The remaining notes are on the crystal's structure and ground state.", "The lowest calculated mixture of competing phases rests on the fitted energy of Fe, with which that metal's compounds are usually off by 0.1 eV for each of its atoms, and seldom by over 0.3. Alloys and other metal-rich compounds of Fe are left out in r²SCAN+U, and one of them might lower the mixture.", "The magnetic order is undecided, since the lowest states are too close to rank with confidence.", "The gap depends on the order: in r²SCAN+U and on the same k-points, another state, with opposed spins and no net moment, has a gap that is 0.08 eV wider."]}, "run_times": {"this_property": ["HSE06 single point with band energies (26 atoms, 24 k-points, bands at 4 k-points, spin-polarised): 98 s on 16 vCPUs (AMD EPYC).", "r²SCAN+U single point with independent-particle optics (26 atoms, 120 k-points, 60-point k-mesh for the optics, 237 bands, k·p interpolation between the k-points, spin-polarised): 89 s on 16 vCPUs (AMD EPYC).", "r²SCAN+U single point with independent-particle optics (26 atoms, 120 k-points, 1 k-point for the optics, 86 empty bands, spin-polarised): 1.7 min on 16 vCPUs (AMD EPYC).", "Together these used 77 vCPU-minutes."]}}